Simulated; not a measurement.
{"material": "AlN with Fe on 16.7% of the cation sites, stress-free", "series": ["AlN with 8 X on cation sites, in a cell of 48 formula units, stress-free: the element X changes", "AlN with n Fe on cation sites, in a cell of 48 formula units, stress-free: the number n changes"], "method": "Plane-wave PAW DFT in our DFT code, with static nuclei, in a neutral periodic cell of 48 formula units, Al40Fe8N48. Structures were searched with the learned potential PET-MAD, which also proposed the steps, and relaxed on r²SCAN+rVV10's forces at the k-point (¼, ¼, ¼). Values in r²SCAN, PBEsol and LDA are each relaxed again in that functional, on its own lattice, and HSE06's are single points on the r²SCAN+rVV10 structures. Energies, gaps and charges are taken on four k-points that include Γ, after a search for lower electronic states, which also tries spin in the main method, and in the others if the gap is narrow. A gap is between the last filled and the first empty level there, a defect's included. The smooth cutoff is centred at 570 eV, or 510 eV in HSE06. The cell's size and c/a are free, and it keeps its hexagonal or cubic shape. The cations are in one fixed quasi-random arrangement. The moments of Fe start high and parallel, and there is no Hubbard U. The search for lower states seldom changes that order, though opposed moments can lie lower, and by unlike amounts in different structures. Coordinations are Hoppe's effective ones, with their weighted bond lengths. The layered structure is the wurtzite's own cell, relaxed with each column's mean buckling held at zero, so it needn't be a minimum. Rock salt and zinc blende have a quasi-random arrangement of their own. Two cells' levels are lined up by the mean electrostatic potential at their N atoms. There is no vibrational, surface or interface energy.", "known_errors": ["The checks against measurements give mean differences, for r²SCAN+rVV10 unless another method is named. Our marks were set beforehand. A value's is in brackets, and changes between compositions or stresses have to be within 50% of their size, with 80% going the right way.", "The lattice constant a, against AlScN and GaScN films: 0.8% off on 13 values (mark 1%); the changes are 31% off; 9 of 9 go the right way. This met our marks.", "The ratio c/a, against AlScN, AlBN, GaScN and ZnMgO films: 0.9% off on 20 values (mark 1.5%); the changes are 33% off; 12 of 12 go the right way. This met our marks.", "The HSE06 gap, against AlScN, AlBN, AlYN and ZnMgO films: 12% off on 13 values (mark 10%); the changes are 39% off; 7 of 8 go the right way. This missed our marks.", "The dopant's share past which rock salt is lower than wurtzite, against where it first appears in films: 33% off on 4 values (mark 25%). This missed our marks. It's 49% against 35 to 40% in AlScN, 37% against 58% in ZnMgO, and 19% against 30% in AlCrN.", "Other dopants weren't checked, nor the effects of vacancies or strain.", "VASP's r²SCAN+rVV10 differs by 1% on 7 energies (of 339 meV per formula unit on average).", "In undoped crystals, on 33 energies (of 350 meV per formula unit on average), the differences from the RPA are 3% for r²SCAN+rVV10, 5% for r²SCAN, 9% for PBEsol, 6% for LDA and 4% for HSE06.", "A doped cell's stress-free phases are searched twice, the second time harder. So a lower form may remain.", "Another quasi-random arrangement of the dopants changed 36 energies between phases by 5% on average, and 27 meV per formula unit at most."], "doubts": ["Some of these results are doubtful; see the notes after them."], "phases": {"wurtzite": {"search": "PET-MAD relaxed 51 starts, of which 51 kept this phase, and r²SCAN+rVV10 refined 2.", "PBEsol": {"a_A": 3.131, "c_A": 5.013}, "gap_eV": {"PBEsol": 0.09}}, "layered hexagonal (held flat)": {"PBEsol": {"a_A": 3.328, "c_A": 4.109}, "gap_eV": {"PBEsol": 0.0}}, "rock salt": {"search": "PET-MAD relaxed 51 starts, of which 51 kept this phase, and r²SCAN+rVV10 refined 2."}, "zinc blende": {"search": "PET-MAD relaxed 51 starts, of which 51 kept this phase, and r²SCAN+rVV10 refined 2.", "PBEsol": {"a_A": 4.391}, "gap_eV": {"PBEsol": 0.05}}}, "notes_on_the_results": {"doubts": ["In the wurtzite phase our DFT code warned of lower_energy_magnetic_state.", "The search for electronic states lowered the layered phase by 0.05 eV a cell in PBEsol. The lower energy is used, but the atoms weren't relaxed again in that state.", "In the layered phase our DFT code warned of lower_energy_magnetic_state and unconfirmed_state.", "The cell's net moment differs between the layered phase and the wurtzite phase, at 38 against 40 μB in r²SCAN+rVV10, 38 against 40 μB in r²SCAN, 27 against 40 μB in PBEsol and 25 against 33 μB in LDA, so the energy between them includes a change of spins.", "In PBEsol, the rock salt phase didn't settle, so it has no value there.", "The search for electronic states lowered the rock salt phase by 0.28 eV a cell in r²SCAN+rVV10 and 0.25 eV a cell in r²SCAN. The lower energy is used, but the atoms weren't relaxed again in that state.", "In the rock salt phase our DFT code warned of unconfirmed_state.", "The cell's net moment differs between the rock salt phase and the wurtzite phase, at 32 against 40 μB in r²SCAN+rVV10, 32 against 40 μB in r²SCAN and 9 against 33 μB in LDA, so the energy between them includes a change of spins.", "In r²SCAN+rVV10 the rock salt phase has almost no gap, for which these k-points are few.", "The search for electronic states lowered the zinc blende phase by 1.58 eV a cell in LDA. The lower energy is used, but the atoms weren't relaxed again in that state.", "In the zinc blende phase our DFT code warned of changed_order and lower_energy_magnetic_state.", "The cell's net moment differs between the zinc blende phase and the wurtzite phase, at 34 against 40 μB in PBEsol and 0 against 33 μB in LDA, so the energy between them includes a change of spins.", "In LDA the zinc blende phase and the wurtzite phase ended in unlike magnetic orders, so the energy between them can be far from that within either order."]}, "run_times": ["one phase's search with PET-MAD, and its r²SCAN+rVV10 relaxations in our DFT code, 6 runs (96 atoms): 136 to 266 s each on 8 vCPUs (AMD EPYC 9755, Intel Xeon).", "one route's r²SCAN+rVV10 relaxations and elastic bands in our DFT code, with starts and steps from PET-MAD (96 atoms): 1,450 s on 8 vCPUs (AMD EPYC 9755).", "r²SCAN+rVV10 single points in our DFT code, with a search for lower electronic states and Bader charges (96 atoms): 1,858 s on 8 vCPUs (AMD EPYC 9755).", "the phases, bands and saddle relaxed again in r²SCAN, in our DFT code, with steps from PET-MAD (96 atoms): 701 s on 8 vCPUs (AMD EPYC 9755).", "r²SCAN single points in our DFT code, with a search for lower electronic states (96 atoms): 2,089 s on 8 vCPUs (AMD EPYC 9755).", "the phases, bands and saddle relaxed again in PBEsol, in our DFT code, with steps from PET-MAD (96 atoms): 3,806 s on 8 vCPUs (AMD EPYC 9755).", "PBEsol single points in our DFT code, with a search for lower electronic states (96 atoms): 1,296 s on 8 vCPUs (AMD EPYC 9755).", "the phases, bands and saddle relaxed again in LDA, in our DFT code, with steps from PET-MAD (96 atoms): 6,212 s on 8 vCPUs (Intel Xeon 6975P-C).", "LDA single points in our DFT code, with a search for lower electronic states (96 atoms): 1,352 s on 8 vCPUs (AMD EPYC 9755).", "HSE06 single points in our DFT code, with a search for lower electronic states (96 atoms): 117 s on one H100."]}